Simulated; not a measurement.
{"formula": "Cs2GeSe2S", "space_group": "C2/m", "property": "spin–orbit splittings at the band edges", "method": {"name": "r²SCAN with spin–orbit coupling", "program": "dft", "known_error": "In our tests on 11 semiconductors with no atom heavier than tellurium, r²SCAN's split-off energies were typically 5% under the measured ones (in Carrier and Wei, arXiv:cond-mat/0403409), while its gaps are usually too narrow, and its spin splittings have had only one test against measurement (Sakano et al., arXiv:1205.3005)."}, "notes": ["The bands, and so the gap, were made self-consistent with spin–orbit coupling, with no atom moved.", "The crystal has an inversion, which with time reversal keeps every level twofold, so no band's spins are split.", "Coordinates of k are in the reciprocal axes of the conventional cell.", "The remaining notes are on the crystal's structure and ground state.", "The gap in r²SCAN+rVV10 is typically 20 to 30% too narrow, by our tests."], "structure": {"cell": {"a": 14.146, "b": 7.319, "c": 10.244, "beta": 125.42}, "sites": [["Cs", "4i", 0.0806, 0, 0.3503], ["Cs", "4i", 0.291, 0, 0.1779], ["Ge", "4i", 0.388, 0, 0.8215], ["Se", "4i", 0.2066, 0, 0.7696], ["Se", "4i", 0.3964, 0, 0.6044], ["S", "4g", 0, 0.2703, 0]], "relaxed_in": "r²SCAN+rVV10", "starting_structure": "a calculated one from the Open Quantum Materials Database"}, "values": {"r²SCAN_gap_without_the_coupling_eV": 2.42, "r²SCAN_gap_with_the_coupling_eV": 2.41, "valence_top_at": "Γ", "conduction_bottom_at": "zone-boundary point k = (1, 0, −0.5)", "valence_spin_splitting_meV": 0, "valence_spin_splitting_coefficient_α_eV_Å": 0, "conduction_spin_splitting_meV": 0, "conduction_spin_splitting_coefficient_α_eV_Å": 0}, "ground_state": {"method": "r²SCAN+rVV10", "program": "dft", "energy_above_hull_meV_per_atom": 1, "magnetic_order": "none"}, "notes_on_the_results": {"notes": ["Without the coupling, neither edge is a threefold level that lies clear of the other bands, so no split-off energy is given."]}, "run_times": {"this_property": ["r²SCAN single point, 2 runs (12 atoms): 15 s (30 k-points) and 64 s (100 k-points) on 4 vCPUs (Intel Xeon).", "r²SCAN single point with band energies (12 atoms, 30 k-points, bands at 66 k-points): 7 s on 16 vCPUs (AMD EPYC).", "r²SCAN single point with band energies (12 atoms, 30 k-points, bands at 22 k-points): 30 s on 4 vCPUs (Intel Xeon).", "r²SCAN+SOC single point with band energies (12 atoms, 30 k-points, with a search for the band edges over many further k-points): 43 s on 16 vCPUs (Intel Xeon).", "Together these used 21 vCPU-minutes."]}}